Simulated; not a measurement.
{"formula": "Pd2Pt3Ga8", "space_group": "Cmmm", "property": "electric field gradients and quadrupole couplings", "method": {"name": "r²SCAN", "program": "dft", "known_error": "These runs use's own PAW data, which differ from the ground state's."}, "notes": ["The gradients are for atoms at rest. Vzz is the tensor's principal value of largest size. A coupling is the size of eQVzz/h, for the isotope's tabulated quadrupole moment Q (Stone, IAEA, INDC(NDS)-0833, 2021). A site's number counts its element's sites in the structure's order.", "Spin–orbit coupling is left out, which can move the gradients at and beside Pt. In our tests it moved some heavy elements' by next to nothing, and Bi's in Bi₂Se₃ by over half."], "caution": "Some of these results are doubtful; see the notes after them.", "structure": {"cell": {"a": 8.436, "b": 11.965, "c": 4.262}, "sites": [["Pd", "4i", 0, 0.2467, 0], ["Pt", "2a", 0, 0, 0], ["Pt", "4h", 0.2474, 0, 0.5], ["Ga", "4j", 0, 0.1353, 0.5], ["Ga", "4j", 0, 0.3753, 0.5], ["Ga", "8p", 0.2366, 0.3723, 0]], "relaxed_in": "r²SCAN", "starting_structure": "a calculated one from the Alexandria database"}, "values": {"sites": {"Pd": {"Vzz_1e21_V_per_m2": null}, "Pt1": {"Vzz_1e21_V_per_m2": 4.34, "asymmetry": 0.04, "Vzz_axis": "along a"}, "Pt2": {"Vzz_1e21_V_per_m2": -4.17, "asymmetry": 0.8, "Vzz_axis": "along b"}, "Ga1": {"Vzz_1e21_V_per_m2": 5.86, "asymmetry": 0.45, "isotope": "69Ga", "quadrupole_coupling_size_MHz": 24.2, "highest_NQR_line_MHz": 12.5}, "Ga2": {"Vzz_1e21_V_per_m2": 2.55, "asymmetry": 0.87, "isotope": "69Ga", "quadrupole_coupling_size_MHz": 10.5, "highest_NQR_line_MHz": 5.89}, "Ga3": {"Vzz_1e21_V_per_m2": -5.58, "asymmetry": 0.67, "isotope": "69Ga", "quadrupole_coupling_size_MHz": 23.1, "highest_NQR_line_MHz": 12.4}}}, "ground_state": {"method": "r²SCAN", "program": "dft", "energy_above_hull_meV_per_atom": 101, "magnetic_order": "none"}, "notes_on_the_results": {"notes": ["In 10²¹ V/m², Vzz comes out as −0.25 (asymmetry 0.82) at Pd. That isn't given as a value, since it changes much with the k-points.", "At Pt1, a coarser mesh of k-points changes the gradient by 7%.", "At Pt2, a coarser mesh of k-points changes the gradient by 18%.", "By Löwdin's projections in the DFT code, Pt1's d orbitals hold 9.01 electrons, and dxy + dx²−y² − (dxz + dyz)/2 − dz² is +0.03, with z along the axis of Vzz; Pt2's d orbitals hold 9.00 electrons, and dxy + dx²−y² − (dxz + dyz)/2 − dz² is −0.01, with z along the axis of Vzz. These counts move charge from anions to cations, so they compare only between sites with like neighbours, and to about 0.03 electron. A positive imbalance makes Vzz more positive, but uneven p orbitals, which aren't counted, often outweigh it.", "The gradient at Pt1 and Pt2 is what is left of large parts that cancel.", "At Ga1, Ga2 and Ga3, a coarser mesh of k-points may change the gradient by up to a quarter, or by 0.04 × 10²¹ V/m² where it is small.", "We haven't compared a gradient at Pt1 and Pt2 with measurement, so the known error doesn't cover it.", "Where the asymmetry is near 1, Vzz's sign and axis say little."]}, "run_times": {"this_property": ["r²SCAN single point with electric field gradients (13 atoms, 864 k-points): 2.3 min on 4 vCPUs (Intel Xeon).", "r²SCAN single point with electric field gradients on a coarser k-mesh as a check (13 atoms, 432 k-points): 61 s on 4 vCPUs (Intel Xeon).", "r²SCAN single point (13 atoms, 432 k-points): 20 s on 16 vCPUs (Intel Xeon).", "Together these used 18 vCPU-minutes."]}}